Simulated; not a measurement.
{"film": "hydrogenated amorphous silicon, with 10% H", "guest": "Ru", "charge": "+1", "method": "Plane-wave PAW DFT in our DFT code, at Γ, in fixed periodic cells with one added atom of the guest. Many starts were proposed by a learned potential, and r²SCAN found every structure here, with a cutoff of 330 eV, coarse grids and a held total spin. Energies are single points at those structures, with a free spin and the program's search for lower electronic states, in r²SCAN, r²SCAN+rVV10 and PBEsol at 570 eV, and in HSE06 and DD-PBE0 at 510 eV. (The cutoffs are smooth, and the program's warnings quote their upper ends, 10% higher.) Another method may prefer another site, spin or path than r²SCAN's. DD-PBE0 is PBE0 with 1/ε∞ of exact exchange, here 0.09. A full shell with a wide gap was tested for a magnetic state only in r²SCAN. There is no spin–orbit coupling, and no thermal or zero-point term. A cell's highest filled and lowest empty Kohn–Sham levels are given where they lie at the guest, shifted for its images, which can put them outside the gap.", "cells": "The film is modelled by 6 periodic cells, with no surface, which were chosen from 20 for a low energy, a wide gap and few dangling bonds. First learned NEP potentials quenched them from the melt at a median rate of about 20 K/ps and a chosen density, with springs against gas molecules, and the learned PET-MAD-S 1.6 annealed those. r²SCAN, in an earlier build of our DFT code, then aged each by keeping whichever of over 100 local disturbances lowered it, and r²SCAN+rVV10 relaxed it to zero stress. This record uses 3 of them.", "check_against_measurements": "This has only loose comparisons, with trap-limited diffusion in amorphous silicon without hydrogen. r²SCAN's barriers of Cu⁺, Ag⁺ and Li⁺ are 9%, 27% and 41% under those, and neutral Au's is 29% over. In the method's main check, which it missed, singly charged ions' barriers in SiO₂ and As₂Se₃ were about a quarter too low.", "known_errors": "Cells' barriers scatter by a median 21% of their mean. A missed chain leaves a barrier too high, and a missed site too low. Searched twice as hard from another seed, 11 barriers under 2.8 eV moved by a mean of 7% (37% at worst). Higher ones are usually too high: 11 moved by a mean of 12% (39% at worst), mostly downwards. The RPA, at r²SCAN's structures, differed from 113 full shells' barriers by a mean of 4%, and VASP's r²SCAN from 14 barriers by 1%. In cells four times as large, 9 barriers at charge +1 moved by a mean of 1.4%, and 3 other saddles weren't found again. Real films have rarer and deeper traps, and other defects, than a few small cells do.", "film_alone": {"atoms_in_a_cell": {"H": 12, "Si": 108}, "density_g_per_cm3": 2.16, "r²SCAN_permittivity_at_Γ_as_a_median_of_three_cells": {"static": 11.52, "optical": 11.04}, "gap_at_Γ_eV": {"r²SCAN": 1.27, "r²SCAN+rVV10": 1.26, "PBEsol": 1.04, "HSE06": 1.65, "DD-PBE0": 1.51}}, "definitions": "A cell's barrier is the highest top on the lowest chain of hops found that takes the guest from its lowest site to a site at least 10 Å away, and counts from the lowest site. The search, in r²SCAN, pulled the guest from the low sites in many directions, ran elastic bands between some of them, converged the saddles that mattered, and relaxed to both sides of each. The other methods were run only at the first site and r²SCAN's one or two highest tops, so they can miss their own highest. It's that atom's own barrier, with no field and no other defect. The charge is the whole cell's, and the barrier has no correction for its images. The film's strain energy is that of its atoms as they stand, with the guest taken away, over the untouched film. Its lasting change compares the last site with the first, each emptied and relaxed. Two of the film's atoms count as bonded up to 0.33 Å over their covalent radii's sum, unless both are Si, Ge, B or P and they share two or more N, O or C neighbours. A bond is listed as broken or made only if their distance also changes by over 0.5 Å, and a metal's contacts with metals, Si or Ge aren't listed.", "this_charge's_mean_energy_over_the_stablest_at_mid-gap_eV": {"r²SCAN": 0.58, "HSE06": 0.64}, "mean_barrier_eV": {"r²SCAN": 2.05, "r²SCAN+rVV10": 2.06, "PBEsol": 1.96, "HSE06": 1.99, "DD-PBE0": 2.01}, "methods_spread_percent_of_r²SCAN's": 5, "methods_agree_on_the_cells'_order": false, "rates": {"about": "log₁₀ of the rate a second of such a move, from each method's mean barrier, with an assumed prefactor of 10¹³ a second, no field, and the film and the charge unchanged. An error of 0.2 eV is 1.5 powers of ten at 400 °C.", "100 °C": {"r²SCAN": -14.7, "r²SCAN+rVV10": -14.8, "PBEsol": -13.5, "HSE06": -13.9, "DD-PBE0": -14.1, "r²SCAN's_slowest_and_fastest_cells": [-17.7, -11.3]}, "400 °C": {"r²SCAN": -2.3, "r²SCAN+rVV10": -2.4, "PBEsol": -1.7, "HSE06": -1.9, "DD-PBE0": -2.0, "r²SCAN's_slowest_and_fastest_cells": [-4.0, -0.5]}}, "by_cell": {"cell 1": {"search": "4 paths that a learned potential proposed, 278 pulls (104 of them drawing together atoms of the film that had lost a bond) and 23 bands met 142 sites and 2 converged saddles, in 19,308 force calls, of which the last 4,501 gained little or nothing.", "barrier_eV": {"r²SCAN": 1.8, "r²SCAN+rVV10": 1.81, "PBEsol": 1.62, "HSE06": 1.64, "DD-PBE0": 1.71}, "r²SCAN": {"lowest_site": {"film's_bonds_changed": "none", "neighbours_Å": "Si 2.41, Si 2.45, Si 2.46, Si 2.49, Si 2.51, Si 2.56, Si 2.68, Si 2.94", "cell's_moment_μB": 1.0, "guest's_Hirshfeld_moment_μB": 0.27, "film's_strain_energy_eV": 1.33, "atoms_within_3.6_Å_of_the_guest_xyz": "Si 1.64 -1.54 -0.87; Si 0.08 0.98 2.25; Si 0.84 1.94 -1.26; Si -2.25 -1.02 0.25; Si -0.26 -1.52 1.98; Si -1.11 -1.64 -1.63; Si -0.42 2.58 0.59; Si -0.63 0.29 -2.86"}, "highest_top": {"distance_from_the_lowest_site_Å": 5.9, "film's_bonds_changed_since_then": {"broken": {"Si–Si": 1}}, "neighbours_Å": "Si 2.28, Si 2.32, Si 2.38, Si 2.46, Si 2.54, Si 2.99", "cell's_moment_μB": 1.0, "guest's_Hirshfeld_moment_μB": 0.69, "lowest_empty_level": {"over_the_film's_valence_edge_eV": 0.29, "share_on_the_guest": 0.43}, "film's_strain_energy_eV": 2.28, "atoms_within_3.6_Å_of_the_guest_xyz": "Si 1.47 -1.12 -1.34; Si -1.60 1.03 -1.32; Si -1.45 -1.67 -0.89; Si 0.71 1.56 1.77; Si -1.42 1.91 0.88; Si 1.57 -0.58 2.48; Si 1.88 0.73 -2.78; Si 2.40 2.55 0.52"}, "hops": [{"top_eV": 1.37, "top_is": "the highest point of a pull or a band, as no saddle converged", "neighbours_at_the_top_Å": "Si 2.31, Si 2.32, Si 2.41, Si 2.42, Si 2.61, Si 2.92, Si 2.93", "next_site_eV": 0.97, "neighbours_there_Å": "Si 2.39, Si 2.46, Si 2.48, Si 2.48, Si 2.52, Si 2.54, Si 2.58, Si 2.66", "guest_moves_Å": 3.5, "film's_largest_move_Å": 0.6, "lesser_sites_passed": 3}, {"top_eV": 1.57, "top_is": "the highest point of a pull or a band, as no saddle converged", "neighbours_at_the_top_Å": "Si 2.26, Si 2.27, Si 2.30, Si 2.44, Si 2.60, Si 2.72, Si 2.79, Si 2.95", "next_site_eV": 0.96, "neighbours_there_Å": "Si 2.26, Si 2.27, Si 2.32, Si 2.46, Si 2.51, Si 2.65, Si 2.73", "guest_moves_Å": 2.1, "film's_largest_move_Å": 0.7, "lesser_sites_passed": 1}, {"top_eV": 1.8, "neighbours_at_the_top_Å": "Si 2.28, Si 2.32, Si 2.38, Si 2.46, Si 2.54, Si 2.99", "next_site_eV": 0.87, "neighbours_there_Å": "Si 2.31, Si 2.32, Si 2.33, Si 2.44, Si 2.68, Si 2.84", "guest_moves_Å": 1.9, "film's_largest_move_Å": 0.7}, {"top_eV": 1.45, "top_is": "the highest point of a pull or a band, as no saddle converged", "neighbours_at_the_top_Å": "Si 2.31, Si 2.33, Si 2.44, Si 2.56, Si 2.67, Si 2.96, Si 3.10", "next_site_eV": 0.15, "neighbours_there_Å": "Si 2.35, Si 2.36, Si 2.39, Si 2.47, Si 2.53, Si 2.61, Si 2.78, Si 2.84", "guest_moves_Å": 2.5, "film's_largest_move_Å": 0.6, "lesser_sites_passed": 1}, {"top_eV": 1.67, "top_is": "the highest point of a pull or a band, as no saddle converged", "neighbours_at_the_top_Å": "Si 2.25, Si 2.44, Si 2.44, Si 2.53, Si 2.54, Si 2.58, Si 2.75, Si 2.82", "next_site_eV": 0.88, "neighbours_there_Å": "Si 2.34, Si 2.34, Si 2.38, Si 2.43, Si 2.49, Si 2.58, Si 2.63", "guest_moves_Å": 1.8, "film's_largest_move_Å": 1.3, "lesser_sites_passed": 2}, {"top_eV": 1.62, "top_is": "the highest point of a pull or a band, as no saddle converged", "neighbours_at_the_top_Å": "Si 2.25, Si 2.34, Si 2.39, Si 2.44, Si 2.50, Si 2.87", "next_site_eV": 0.94, "neighbours_there_Å": "Si 2.37, Si 2.40, Si 2.42, Si 2.45, Si 2.49, Si 2.51, Si 2.55", "guest_moves_Å": 1.6, "film's_largest_move_Å": 1.6, "lesser_sites_passed": 1}], "film's_bonds_changed_at_the_end": {"broken": {"Si–Si": 3}, "made": {"Si–Si": 3}}, "lasting_change_in_the_film_eV": 2.66}}, "cell 2": {"search": "6 paths that a learned potential proposed, 116 pulls (30 of them drawing together atoms of the film that had lost a bond) and 8 bands met 115 sites and 0 converged saddles, in 11,510 force calls, of which the last 4,578 gained little or nothing.", "barrier_eV": {"r²SCAN": 2.27, "r²SCAN+rVV10": 2.25, "PBEsol": 2.0, "HSE06": 2.37, "DD-PBE0": 2.19}, "r²SCAN": {"lowest_site": {"film's_bonds_changed": {"broken": {"Si–Si": 4}, "made": {"Si–Si": 4}}, "neighbours_Å": "Si 2.28, Si 2.31, Si 2.40, Si 2.43, Si 2.48, Si 2.62", "cell's_moment_μB": 1.0, "guest's_Hirshfeld_moment_μB": 0.29, "film's_strain_energy_eV": 1.29, "atoms_within_3.6_Å_of_the_guest_xyz": "Si -1.20 -0.56 1.86; Si -2.19 0.62 -0.40; Si 0.28 -2.32 -0.52; Si 1.10 0.51 2.11; Si 0.97 2.26 0.32; Si -0.55 0.16 -2.56"}, "highest_top": {"distance_from_the_lowest_site_Å": 4.6, "film's_bonds_changed_since_then": {"broken": {"Si–Si": 2}}, "neighbours_Å": "Si 2.28, Si 2.29, Si 2.32, Si 2.38, Si 2.62, Si 2.66", "cell's_moment_μB": 1.0, "guest's_Hirshfeld_moment_μB": 0.29, "film's_strain_energy_eV": 2.92, "atoms_within_3.6_Å_of_the_guest_xyz": "Si -1.14 -1.91 -0.50; Si -1.63 1.47 -0.63; Si 1.75 -0.33 1.49; Si 0.60 1.34 -1.87; Si 0.51 -2.34 1.07; Si 2.49 0.77 -0.54; H -1.76 -0.30 1.99; Si 0.56 -0.67 -3.01; H -1.93 2.52 0.39; Si 0.75 1.35 2.85; H -1.96 -2.63 1.34; Si -2.73 -1.42 1.83"}, "hops": [{"top_eV": 1.85, "top_is": "the highest point of a pull or a band, as no saddle converged", "neighbours_at_the_top_Å": "Si 2.22, Si 2.39, Si 2.49, Si 2.49, Si 2.54, Si 2.54, Si 2.88", "next_site_eV": 0.19, "neighbours_there_Å": "Si 2.36, Si 2.38, Si 2.44, Si 2.54, Si 2.56, Si 2.56, Si 2.65, Si 2.67, Si 2.68", "guest_moves_Å": 2.1, "film's_largest_move_Å": 1.4, "lesser_sites_passed": 1}, {"top_eV": 2.27, "top_is": "the highest point of a pull or a band, as no saddle converged", "neighbours_at_the_top_Å": "Si 2.28, Si 2.29, Si 2.32, Si 2.38, Si 2.62, Si 2.66", "next_site_eV": 0.3, "neighbours_there_Å": "H 1.71, Si 2.32, Si 2.38, Si 2.38, Si 2.54, Si 2.54", "guest_moves_Å": 3.6, "film's_largest_move_Å": 1.4}, {"top_eV": 1.65, "top_is": "the highest point of a pull or a band, as no saddle converged", "neighbours_at_the_top_Å": "H 1.60, H 1.70, Si 2.40, Si 2.47, Si 2.60, Si 2.65, Si 2.75, Si 2.78", "next_site_eV": 0.59, "neighbours_there_Å": "H 1.67, H 1.94, Si 2.32, Si 2.40, Si 2.44, Si 2.50", "guest_moves_Å": 1.0, "film's_largest_move_Å": 1.0}, {"top_eV": 1.62, "top_is": "the highest point of a pull or a band, as no saddle converged", "neighbours_at_the_top_Å": "H 1.57, H 1.60, Si 2.38, Si 2.45, Si 2.74, Si 2.91, Si 3.07", "next_site_eV": 0.49, "neighbours_there_Å": "H 1.76, H 1.77, Si 2.34, Si 2.48, Si 2.49, Si 2.54, Si 2.62, Si 2.63, Si 2.66", "guest_moves_Å": 2.8, "film's_largest_move_Å": 2.2, "lesser_sites_passed": 1}, {"top_eV": 2.0, "top_is": "the highest point of a pull or a band, as no saddle converged", "neighbours_at_the_top_Å": "H 1.66, H 1.70, Si 2.38, Si 2.40, Si 2.57, Si 2.66, Si 3.03", "next_site_eV": 0.65, "neighbours_there_Å": "H 1.63, H 1.65, Si 2.38, Si 2.41, Si 2.67, Si 2.75, Si 2.85", "guest_moves_Å": 1.3, "film's_largest_move_Å": 4.1, "lesser_sites_passed": 1}, {"top_eV": 2.09, "top_is": "the highest point of a pull or a band, as no saddle converged", "neighbours_at_the_top_Å": "H 1.62, Si 2.32, Si 2.34, Si 2.50, Si 2.53, Si 2.73", "next_site_eV": 1.39, "neighbours_there_Å": "H 1.64, Si 2.41, Si 2.48, Si 2.51, Si 2.58, Si 2.66, Si 2.66, Si 2.71, Si 2.73", "guest_moves_Å": 1.8, "film's_largest_move_Å": 1.2}], "film's_bonds_changed_at_the_end": {"broken": {"Si–H": 2, "Si–Si": 5}, "made": {"Si–H": 1, "Si–Si": 5}}, "lasting_change_in_the_film_eV": -0.5}}, "cell 3": {"search": "5 paths that a learned potential proposed, 278 pulls (83 of them drawing together atoms of the film that had lost a bond) and 21 bands met 204 sites and 2 converged saddles, in 24,278 force calls, of which the last 4,910 gained little or nothing.", "barrier_eV": {"r²SCAN": 2.07, "r²SCAN+rVV10": 2.11, "PBEsol": 2.26, "HSE06": 1.96, "DD-PBE0": 2.14}, "r²SCAN": {"lowest_site": {"film's_bonds_changed": {"broken": {"Si–H": 1, "Si–Si": 4}, "made": {"Si–Si": 3}}, "neighbours_Å": "H 1.60, Si 2.37, Si 2.38, Si 2.50, Si 2.50, Si 2.53, Si 2.59, Si 2.84", "cell's_moment_μB": 1.0, "guest's_Hirshfeld_moment_μB": 0.04, "film's_strain_energy_eV": 2.09, "atoms_within_3.6_Å_of_the_guest_xyz": "H -0.63 -1.13 0.93; Si 0.05 -0.67 -2.27; Si 0.38 2.35 0.10; Si -2.42 -0.13 -0.58; Si 1.99 -0.92 1.21; Si -0.29 1.05 2.29; Si 1.75 -1.65 -0.95; Si 0.21 1.71 -2.26; H -0.75 3.29 0.32"}, "highest_top": {"distance_from_the_lowest_site_Å": 3.5, "film's_bonds_changed_since_then": {"made": {"Si–H": 1}}, "neighbours_Å": "Si 2.26, Si 2.37, Si 2.38, Si 2.38, Si 2.44, Si 2.98", "cell's_moment_μB": 1.0, "guest's_Hirshfeld_moment_μB": 0.68, "film's_strain_energy_eV": 0.01, "atoms_within_3.6_Å_of_the_guest_xyz": "Si -1.95 -1.02 0.52; Si -0.02 -0.75 2.25; Si -1.12 0.27 -2.08; Si 0.78 2.19 0.54; Si 0.97 1.39 -1.76; H -0.51 -2.79 -0.32; Si 1.62 0.87 2.35; H -2.36 1.08 -1.85; Si 2.67 -0.22 -2.01; Si -1.28 2.56 1.87"}, "hops": [{"top_eV": 1.63, "top_is": "the highest point of a pull or a band, as no saddle converged", "neighbours_at_the_top_Å": "H 1.58, Si 2.34, Si 2.36, Si 2.38, Si 2.67, Si 3.17", "next_site_eV": 0.5, "neighbours_there_Å": "H 1.59, Si 2.31, Si 2.36, Si 2.38, Si 2.61, Si 2.72, Si 2.77, Si 2.88", "guest_moves_Å": 2.5, "film's_largest_move_Å": 1.8, "lesser_sites_passed": 1}, {"top_eV": 2.07, "neighbours_at_the_top_Å": "Si 2.26, Si 2.37, Si 2.38, Si 2.38, Si 2.44, Si 2.98", "next_site_eV": 0.64, "neighbours_there_Å": "Si 2.35, Si 2.39, Si 2.40, Si 2.42, Si 2.54, Si 2.57, Si 2.57, Si 2.71", "guest_moves_Å": 2.7, "film's_largest_move_Å": 1.1, "lesser_sites_passed": 1}, {"top_eV": 1.91, "top_is": "the highest point of a pull or a band, as no saddle converged", "neighbours_at_the_top_Å": "Si 2.17, Si 2.38, Si 2.48, Si 2.50, Si 2.52, Si 2.52, Si 2.53, Si 3.09", "next_site_eV": 0.72, "neighbours_there_Å": "Si 2.31, Si 2.33, Si 2.38, Si 2.41, Si 2.43, Si 2.48, Si 2.62, Si 2.74, Si 2.94", "guest_moves_Å": 2.8, "film's_largest_move_Å": 0.6, "lesser_sites_passed": 1}, {"top_eV": 1.69, "top_is": "the highest point of a pull or a band, as no saddle converged", "neighbours_at_the_top_Å": "Si 2.25, Si 2.33, Si 2.38, Si 2.55, Si 2.56, Si 2.60, Si 2.79, Si 2.82", "next_site_eV": 0.09, "neighbours_there_Å": "Si 2.36, Si 2.38, Si 2.41, Si 2.49, Si 2.52, Si 2.61, Si 2.62, Si 2.62, Si 2.70", "guest_moves_Å": 1.9, "film's_largest_move_Å": 0.8}, {"top_eV": 1.84, "top_is": "the highest point of a pull or a band, as no saddle converged", "neighbours_at_the_top_Å": "Si 2.32, Si 2.35, Si 2.36, Si 2.45, Si 2.46, Si 2.52, Si 2.86, Si 2.91", "next_site_eV": 1.13, "neighbours_there_Å": "Si 2.33, Si 2.36, Si 2.37, Si 2.46, Si 2.49, Si 2.56, Si 2.68", "guest_moves_Å": 2.4, "film's_largest_move_Å": 0.6, "lesser_sites_passed": 1}, {"top_eV": 1.81, "top_is": "the highest point of a pull or a band, as no saddle converged", "neighbours_at_the_top_Å": "Si 2.39, Si 2.47, Si 2.53, Si 2.55, Si 2.56, Si 2.70, Si 2.77, Si 2.78, Si 3.00", "next_site_eV": 1.73, "neighbours_there_Å": "Si 2.31, Si 2.36, Si 2.41, Si 2.50, Si 2.68, Si 2.78, Si 2.80", "guest_moves_Å": 2.1, "film's_largest_move_Å": 0.4, "lesser_sites_passed": 1}], "film's_bonds_changed_at_the_end": {"broken": {"Si–Si": 1}, "made": {"Si–H": 1}}, "lasting_change_in_the_film_eV": 0.0}}}, "doubts": ["Some of these results are doubtful; see the notes after them."], "notes_on_the_results": {"doubts": ["In cell 1 the guest leaves the film damaged, so a lower way probably exists, which may be a collective one.", "At the lowest site in cell 2, the program questions the state or energy in HSE06 and DD-PBE0 (gap_may_close).", "At the highest top in cell 2, the program questions the state or energy in HSE06 and DD-PBE0 (gap_may_close).", "The highest top in cell 2 is the highest point of a pull or a band, as no saddle converged, so it's rough.", "At the lowest site in cell 3, in r²SCAN, r²SCAN+rVV10, PBEsol, HSE06 and DD-PBE0, a hole lies in the film, or in a new bond between its anions.", "At the lowest site in cell 3, the program questions the state or energy in HSE06 and DD-PBE0 (gap_may_close)."]}, "run_times": ["further relaxations at one charge, in r²SCAN at the searches' cutoff, in our DFT code, 3 runs (121 atoms): 275 to 294 s each on one H200.", "a stretch of the search for hops, in r²SCAN at the searches' cutoff, in our DFT code, 6 runs (121 atoms): 773 to 3,776 s each on one H200.", "searches for saddles and their ends with a learned potential, and not DFT, 6 runs (121 atoms): 486 to 750 s each on one shared H100.", "saddles from proposed paths, in r²SCAN at the searches' cutoff, in our DFT code, 3 runs (121 atoms): 494 to 695 s each on one H200.", "bands that could complete a lower chain, in r²SCAN at the searches' cutoff, in our DFT code, 3 runs (121 atoms): 113 to 141 s each on one H100.", "a stretch of the search for hops, in r²SCAN at the searches' cutoff, in our DFT code (121 atoms): 1,835 s on one H100.", "single points in r²SCAN, with the search for lower states, in our DFT code, 12 runs (120 to 121 atoms): 98 to 1,132 s each on 8 vCPUs (AMD EPYC, AMD EPYC 9755, Intel Xeon).", "single points in r²SCAN, then r²SCAN+rVV10, then PBEsol, with the search for lower states, in our DFT code, 9 runs (121 atoms): 232 to 760 s each on 8 vCPUs (AMD EPYC, AMD EPYC 9755, Intel Xeon).", "single points in HSE06, then DD-PBE0, with the search for lower states, in our DFT code, 7 runs (121 atoms): 23 to 34 s each on one H200.", "single points in HSE06, then DD-PBE0, with the search for lower states, in our DFT code, 2 runs (121 atoms): 28 to 35 s each on one H100.", "relaxations of the film with the guest taken out, in r²SCAN at the searches' cutoff, in our DFT code, 3 runs (120 atoms): 918 to 1,498 s each on 4 vCPUs (AMD EPYC, AMD EPYC 9755)."]}